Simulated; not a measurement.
{"formula": "Li3Tl3CdBr8", "space_group": "R-3m", "property": "Bader charges", "method": {"name": "r²SCAN+rVV10, with Bader's analysis of the density", "program": "our DFT code", "known_error": "In our tests on over 100 crystals, our DFT code's and VASP's mean charges of an element differed by 0.01 e in the median, and by about 0.3 e at most, in perchlorates, where our DFT code's match a calculation with all the electrons."}, "notes": ["Sites are numbered by element in the order of the structure's list, and are given only where an element's atoms differ by 0.05 e or more.", "A Bader charge is not an oxidation state: in a salt it's usually smaller, and in an alloy it also counts how the atoms share the space.", "Our own script averages the atoms' charges, and gives any maximum of the density on a bond between two like atoms of a non-metal or metalloid to those atoms.", "The values leave out spin–orbit coupling.", "The remaining notes are on the crystal's structure and ground state.", "Without spin–orbit coupling, the gap in r²SCAN+rVV10 of a halide of Tl or Pb is typically about 10% too narrow.", "With spin–orbit coupling a gap in r²SCAN+rVV10 is usually too narrow, so it needn't be nearer the real one than the gap without."], "values": {"mean_charges_e": {"Li": 0.91, "Tl": 0.67, "Cd": 1.08, "Br": -0.73}, "charges_of_unlike_sites_e": {"Br1": -0.78, "Br2": -0.71}, "mean_basin_volumes_Å3": {"Li": 4.0, "Tl": 31.4, "Cd": 17.1, "Br": 36.7}}, "structure": {"cell": {"a": 8.032, "c": 22.887}, "sites": [["Li", "9d", 0.5, 0, 0.5], ["Tl", "9e", 0.5, 0, 0], ["Cd", "3b", 0, 0, 0.5], ["Br", "6c", 0, 0, 0.2319], ["Br", "18h", 0.1648, 0.8352, 0.1004]], "relaxed_in": "r²SCAN+rVV10", "starting_structure": "a calculated one from the Alexandria database"}, "ground_state": {"method": "r²SCAN+rVV10", "program": "our DFT code", "energy_above_hull_meV_per_atom": 44, "magnetic_order": "none"}, "notes_on_the_results": {"notes": ["The basins leave out 2% of the cell, where the density is under 0.001 electrons per bohr³."]}, "run_times": {"this_property": ["Our DFT code, r²SCAN+rVV10 single point with Bader charges (15 atoms, 108 k-points): 31 s on 4 vCPUs (Intel Xeon)."]}}